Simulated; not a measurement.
{"formula": "Sr2PdPt3", "space_group": "R-3m", "property": "relaxed structure and formation energy", "method": {"name": "r²SCAN", "program": "our DFT code", "known_error": "On alloys and other crystals with few anions or none in our tests, it missed measured formation enthalpies by 0.05 eV per atom and volumes by 1.5% on average. Its competing phases and elements may have used any of our builds. Put on one zero, their energies agreed within 0.13 meV per atom in nine of ten, but about one magnetic run in fifty ended in another state."}, "notes": ["A learned potential took the relaxation's first steps, and DFT finished it. No distortion of lower symmetry was looked for, except any that an order of spins or orbitals brings, so the crystal may be unstable against one.", "The values with spin–orbit coupling rest on a further run, with no atom moved. All the others leave it out. In our tests on six compounds, our DFT code and VASP differed by 0.01 eV per atom on average in the coupling's effect on the formation energy.", "The hull is built from a list of measured and predicted phases of these elements, in the same method. Most of those were relaxed by a learned potential and then loosely by DFT, which in a few left the potential's cell as it was.", "In our tests the cohesive energies of 22 transition metals missed by 0.4 eV per atom on average, and a compound carries its elements' errors in proportion.", "The states at the Fermi level are averaged over about 0.1 eV.", "The formation energy is relative to fcc Sr (ferromagnetic in r²SCAN, unlike the real metal; the moments lower that metal by about 8 meV per Sr atom), fcc Pd (ferromagnetic in r²SCAN, unlike the real metal; the moments lower that metal by about 10 meV per Pd atom) and fcc Pt.", "Our list of phases has no other structure of this formula, so none was compared."], "values": {"formation_energy_eV_per_atom": -0.883, "energy_above_hull_meV_per_atom": 0, "cohesive_energy_eV_per_atom": 5.0, "band_gap_eV": 0.0, "states_at_fermi_level_per_eV_per_atom": 0.61, "unenhanced_sommerfeld_coefficient_mJ_per_K2_per_mol_of_atoms": 1.44, "density_g_per_cm3": 12.0, "volume_Å3_per_atom": 19.99, "magnetic_order": "none", "formation_energy_with_spin_orbit_eV_per_atom": -0.853, "band_gap_with_spin_orbit_eV": 0.0, "states_at_fermi_level_with_spin_orbit_per_eV_per_atom": 0.64, "dimensions_of_bonding": 3, "is_polar": false, "nearest_neighbours_Å": {"Pt–Pt": 2.76, "Pd–Pt": 2.78, "Sr–Pd": 3.24}, "neighbours": {"Sr": "3 Pd at 3.24 Å, 9 Pt (6 at 3.24 and 3 at 3.27 Å) and 4 Sr at 3.39 Å", "Pd": "6 Pt at 2.78 Å and 6 Sr at 3.24 Å [icosahedron]", "Pt": "4 Pt at 2.76 Å, 2 Pd at 2.78 Å and 6 Sr (4 at 3.24 and 2 at 3.27 Å) [icosahedron]"}, "lowest_mixture_of_other_formulas": [{"formula": "SrPt2", "space_group": "Fd-3m", "share_of_atoms": 0.5, "formation_energy_eV_per_atom": -0.946, "structure_is_from": "the Materials Project"}, {"formula": "SrPdPt", "space_group": "Imma", "share_of_atoms": 0.5, "formation_energy_eV_per_atom": -0.813, "structure_is_from": "OQMD"}], "energy_above_that_mixture_meV_per_atom": -3}, "structure": {"cell": {"a": 5.514, "c": 13.662}, "sites": [["Sr", "6c", 0, 0, 0.3759], ["Pd", "3a", 0, 0, 0], ["Pt", "9d", 0.5, 0, 0.5]], "relaxed_in": "r²SCAN", "before_relaxation": {"source": "a guess, made by putting other elements into another crystal's structure, and relaxing or resizing it with learned potentials", "space_group": "R-3m", "cell": {"a": 5.543, "c": 13.559}, "sites": [["Sr", "6c", 0, 0, 0.376], ["Pd", "3a", 0, 0, 0], ["Pt", "9d", 0.5, 0, 0.5]]}}, "notes_on_the_results": {"notes": ["The relaxed crystal is itself among the listed phases, one built by analogy with a form of Ba₂PdPt₃.", "No lower state came from starting with parallel spins."]}, "run_times": {"relaxation_and_ground_state": ["The learned potential PET-MAD, first guess at the structure, which DFT may not use (6 atoms): 8 s on 4 vCPUs (AMD EPYC).", "Our DFT code, r²SCAN single point, 5 runs (6 atoms): from 7 s (4×4×4 k-mesh, spin-polarised) to 13 s (9×9×9 k-mesh) on 4 vCPUs (AMD EPYC), summing to 46 s.", "Our DFT code, r²SCAN relaxation (6 atoms, 7×7×7 k-mesh, 4 steps): 11 s on 4 vCPUs (AMD EPYC).", "Our DFT code, r²SCAN relaxation (6 atoms, 9×9×9 k-mesh, 4 steps): 9 s on 16 vCPUs (AMD EPYC).", "Our DFT code, r²SCAN single point with band energies (6 atoms, 7×7×7 k-mesh, bands at 189 k-points): 22 s on 4 vCPUs (AMD EPYC).", "Our DFT code, r²SCAN single point with density of states (6 atoms, 196 k-points, 1,568-point k-mesh for the density of states): 17 s on 4 vCPUs (AMD EPYC).", "Our DFT code, r²SCAN+SOC single point with density of states (6 atoms, 196 k-points, 1,568-point k-mesh for the density of states): 20 s on 16 vCPUs (AMD EPYC).", "Together these used 15 vCPU-minutes."]}}